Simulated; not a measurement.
{"formula": "Sc2NbN3", "space_group": "Pnma", "property": "Bader charges", "method": {"name": "r²SCAN, with Bader's analysis of the density", "program": "our DFT code", "known_error": "In our tests on over 100 crystals, our DFT code's and VASP's mean charges of an element differed by 0.01 e in the median, and by about 0.3 e at most, in perchlorates, where our DFT code's match a calculation with all the electrons."}, "notes": ["A Bader charge is not an oxidation state: in a salt it's usually smaller, and in an alloy it also counts how the atoms share the space.", "Our own script averages the atoms' charges, and gives any maximum of the density on a bond between two like atoms of a non-metal or metalloid to those atoms.", "Electrons between the atoms, as in an electride, count as an atom's unless the density has a maximum there."], "values": {"mean_charges_e": {"Sc": 1.81, "Nb": 1.96, "N": -1.86}, "mean_basin_volumes_Å3": {"Sc": 8.5, "Nb": 11.3, "N": 12.5}}, "structure": {"cell": {"a": 6.283, "b": 4.44, "c": 9.443}, "sites": [["Sc", "4c", 0.1228, 0.25, 0.2483], ["Sc", "4c", 0.1259, 0.25, 0.917], ["Nb", "4c", 0.1245, 0.25, 0.587], ["N", "4c", 0.3703, 0.25, 0.418], ["N", "4c", 0.3741, 0.25, 0.7499], ["N", "4c", 0.3766, 0.25, 0.0836]], "relaxed_in": "r²SCAN", "starting_structure": "a calculated one from the Alexandria database"}, "ground_state": {"method": "r²SCAN", "program": "our DFT code", "energy_above_hull_meV_per_atom": 85, "magnetic_order": "none"}, "run_times": {"this_property": ["Our DFT code, r²SCAN single point with Bader charges (24 atoms, 336 k-points): 32 s on 16 vCPUs (Intel Xeon)."]}}